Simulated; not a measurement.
{"formula": "ScW2Fe9", "space_group": "R-3m", "property": "magnetocrystalline anisotropy and orbital moments", "method": {"name": "r²SCAN with spin–orbit coupling, in the projected form, by second variation, summed by tetrahedra, without the spins' canting", "program": "dft", "known_error": "On 20 ferromagnetic metals in our tests, given their measured structures and orders, it had the measured easy direction for 16 and the anisotropy constant within a factor of two for 10, but another order can reverse its sign. r²SCAN has no unique form for spins that can tilt. On 60 random magnets with small cells, in the DFT code but with smearing, older PAW data and coarser k-meshes, the spin–orbit part in its multicollinear form, which we trust less, differed from the projected form's by a median of 21%, and had the other sign for 6."}, "notes": ["With so heavy an element, second variation can be a third off a self-consistent result.", "The anisotropy is for 0 K, and includes the dipolar energy. We haven't tested the orbital moments against measurements.", "An element's sites are numbered as they come in the structure.", "The remaining notes are on the crystal's structure and ground state.", "r²SCAN puts the magnetic metals Cr, Fe and Co too low in energy beside many of their compounds, so one that has been made can seem unstable, most of all where that element is among its competing phases.", "r²SCAN can give a metal moments that are too large, or that the real one lacks, and can choose the wrong order."], "values": {"anisotropy_constant_MJ_per_m3": -3.34, "anisotropy_energy_meV_per_magnetic_atom": -0.37, "easy_plane_at_right_angles_to": "c", "direction_is_clear_of_the_k_point_error": true, "field_that_turns_it_out_of_the_plane_T": 5.7, "spin_magnetisation_T": 1.48, "orbital_moments_μB": {"spins along c": {"Sc": -0.001, "W": 0.039, "Fe1": 0.112, "Fe2": 0.046, "Fe3": 0.052}, "spins along a": {"Sc": -0.006, "W": 0.051, "Fe1": 0.061, "Fe2": 0.05, "Fe3": 0.068}}}, "structure": {"cell": {"a": 4.81, "c": 23.628}, "sites": [["Sc", "3a", 0, 0, 0], ["W", "6c", 0, 0, 0.1475], ["Fe", "3b", 0, 0, 0.5], ["Fe", "6c", 0, 0, 0.3332], ["Fe", "18h", 0.1654, 0.8346, 0.2479]], "relaxed_in": "r²SCAN", "starting_structure": "a calculated one from the Alexandria database"}, "ground_state": {"method": "r²SCAN", "program": "dft", "energy_above_hull_meV_per_atom": 130, "magnetic_order": "ferromagnetic"}, "notes_on_the_results": {"notes": ["Spin–orbit coupling is added to the collinear state by second variation. In r²SCAN the spin moments within atomic spheres are Sc −0.41, W −0.26, Fe1 2.37, Fe2 2.65, Fe3 2.50 μB. The magnetic atoms are taken to be those of Fe1, Fe2 and Fe3.", "The spins lie in the plane at right angles to c. Along c they cost 0.365 meV per magnetic atom more, so K = −3.34 MJ/m³, to within about 0.14 from the k-points and how they are summed.", "In meV per magnetic atom, the energy along a less that along c is made of −0.351 from spin–orbit coupling in second variation with smearing, −0.031 from removing the smearing and +0.017 from the dipolar fields between the atoms (without a sample's shape). Half the change in each element's spin–orbit energy is Sc +0.003, W −0.282, Fe −0.073. That splits what two elements cause together equally between them, and would add up to the first part if second order were exact.", "Orbital moments are means over a site's atoms, projected on orthogonalised (Löwdin) atomic orbitals, in second variation, and positive where parallel to the atom's spin.", "As a magnet it has no easy axis, and so no magnetic hardness.", "The dipolar part is summed over the spin density of the run without spin–orbit coupling. It leaves out each atom's field on itself, taking an atom to be all the points that lie nearest to it. With touching spheres as the atoms, it would be +0.018 meV per magnetic atom, in place of +0.017.", "In its projected form, r²SCAN sees the spin density only along the direction that is being tested, so a tilt of the spins away from that direction has no exchange field. Symmetry lets the spins cant when they lie along some of these directions. The projected form leaves out the energy of that canting, which can exceed the whole anisotropy, and reverse its sign.", "The finest k-mesh has 6,912 points. The directions' energies are summed on it by tetrahedra, which have no smearing but converge more slowly with the k-mesh. The density, the spin and orbital moments and the elements' shares have a Gaussian smearing of 0.1 eV. The PAW data and the cutoff, of 561 eV, are the defaults of the DFT code."]}, "run_times": {"this_property": ["r²SCAN single point (12 atoms, 256 k-points, spin-polarised): 20 s on 4 vCPUs (Intel Xeon).", "NumPy and SciPy, dipolar sum over the spin density: 5 s on 4 vCPUs (Intel Xeon).", "r²SCAN single point with force-theorem magnetic anisotropy, continued from the converged state, 2 runs (12 atoms, 256 k-points, spin-polarised): 3.8 min (2,048-point k-mesh for the non-self-consistent bands) and 10 min (6,912-point k-mesh for the non-self-consistent bands) on 4 vCPUs (Intel Xeon).", "Together these used 58 vCPU-minutes."]}}